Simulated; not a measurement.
{"formula": "Ti5FeZn4", "space_group": "P4/mmm", "property": "orbital make-up of the electronic states", "method": {"name": "r²SCAN, with Löwdin's projections of the states", "program": "our DFT code", "known_error": "In our tests on 61 crystals, our DFT code and VASP agreed within 0.05 eV on a centre and 1 point on a share nine times in ten, but another choice of orbitals often changes a share by 10 to 60% of itself, and typically moves a centre by 0.1 eV, or by 0.3 for an early metal's d and 0.7 for a metal's p."}, "notes": ["Our DFT code projects the states on free atoms' orbitals, made orthogonal by Löwdin's method, and our own script averages over energy, so counts and shares are approximate.", "A shell's centre is the mean energy of the middle 80% of its filled states, over all its element's atoms, and its marks are the means around their 10% and 90% points. Its count includes its share of the bonds, so a formally empty shell has one too.", "In our tests against measurement (in arXiv:1505.05245 and arXiv:2007.11150), r²SCAN put the d states of Zn and Cd 1.6 to 3.2 eV too high.", "Energies are from the Fermi level, and states are counted down to −12 eV, or −17 for Ti 3d and Zn 3d. A shell may have gaps between its marks, so its centre is a mean and needn't be a level. Weight in a distant band can pull a mark far out, and the centre too.", "Densities of states are of both spins, and are converged to about 5%, except beside narrow peaks and in dips. Those at the Fermi level are averaged over about 0.1 eV, so beside a steep edge they take in its tail.", "The rest of the states lies in shells that aren't named, such as most elements' outer s, or in no orbital, as between the atoms. Most metals' empty p shells aren't projected on, so their neighbours' counts and shares take in part of that weight.", "The remaining notes are on the crystal's structure and ground state.", "r²SCAN puts the magnetic metals Cr, Fe and Co too low in energy beside many of their compounds, so one that has been made can seem unstable, most of all where that element is among its competing phases.", "r²SCAN can give a metal moments that are too large, or that the real one lacks, and can choose the wrong order."], "structure": {"cell": {"a": 3.019, "c": 16.484}, "sites": [["Ti", "1a", 0, 0, 0], ["Ti", "2g", 0, 0, 0.2084], ["Ti", "2g", 0, 0, 0.4133], ["Fe", "1d", 0.5, 0.5, 0.5], ["Zn", "2h", 0.5, 0.5, 0.1045], ["Zn", "2h", 0.5, 0.5, 0.3113]], "relaxed_in": "r²SCAN", "starting_structure": "a calculated one from the Alexandria database"}, "values": {"filled_shells": {"Ti 3d": {"electrons_per_atom": 3.1, "centre_eV": -1.65, "lower_mark_eV": -4.3, "upper_mark_eV": -0.4}, "Fe 3d": {"electrons_per_atom": 6.9, "centre_eV": -2.14, "lower_mark_eV": -3.4, "upper_mark_eV": -0.9}, "Zn 3d": {"electrons_per_atom": 9.9, "centre_eV": -7.32, "lower_mark_eV": -7.6, "upper_mark_eV": -7.1}}, "states_at_the_fermi_level_per_eV_per_atom": 0.38, "mean_states_per_eV_per_atom_in_ranges_from_the_fermi_level": {"−1.5 to 0 eV": 0.85, "−0.3 to 0 eV": 0.54, "0 to 0.3 eV": 0.43, "0 to 1.5 eV": 0.95}, "shares_at_the_fermi_level_percent": {"Ti 3d": 75, "Fe 3d": 9, "Zn 3d": 1, "the rest": 16}, "states_at_the_fermi_level_per_eV_per_atom_of_its_element": {"Ti 3d": 0.57, "Fe 3d": 0.33, "Zn 3d": 0.008}}, "ground_state": {"method": "r²SCAN", "program": "our DFT code", "energy_above_hull_meV_per_atom": 21, "magnetic_order": "ferrimagnetic"}, "notes_on_the_results": {"notes": ["Within 1.5 eV of the Fermi level the density of states, per eV and atom and averaged over about 0.1 eV, is highest (1.42) at the upper end of that range. Within 1.5 eV of the Fermi level it is lowest (0.38) at +0.05 eV."]}, "run_times": {"this_property": ["Our DFT code, r²SCAN single point with density of states (10 atoms, 432 k-points, 1,936-point k-mesh for the density of states, spin-polarised): 59 s on 16 vCPUs (AMD EPYC)."]}}